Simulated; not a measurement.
{"formula": "Ti5AuIn2", "space_group": "I4/mmm", "property": "altermagnetism and spin splitting", "method": {"name": "r²SCAN", "program": "dft", "known_error": "Its classing of a given order agreed with a second analysis for all 137 antiferromagnets in our tests, so it is as sure as the calculated order and structure."}, "notes": ["In the calculated order, spins are opposed in all of the Ti1–Ti2 pairs at 2.90 Å and in none of the Ti2–Ti2 pairs at 2.91 Å. An element's sites are numbered as they come in the structure. The real crystal's pattern can be another.", "The values leave out spin–orbit coupling.", "The remaining notes are on the crystal's structure and ground state.", "r²SCAN can give a metal moments that are too large, or that the real one lacks, and can choose the wrong order."], "values": {"is_altermagnet": false, "largest_spin_moment_within_a_sphere_μB": 0.94}, "structure": {"cell": {"a": 4.11, "c": 17.17}, "sites": [["Ti", "2a", 0, 0, 0], ["Ti", "8g", 0, 0.5, 0.1191], ["Au", "2b", 0, 0, 0.5], ["In", "4e", 0, 0, 0.2506]], "relaxed_in": "r²SCAN", "starting_structure": "a calculated one from the Alexandria database"}, "ground_state": {"method": "r²SCAN", "program": "dft", "energy_above_hull_meV_per_atom": 72, "magnetic_order": "antiferromagnetic"}, "notes_on_the_results": {"notes": ["It isn't an altermagnet, since a translation takes one spin's atoms to the other's, which makes the two spins' bands the same at every k-point. None of the orders that were searched is one."]}}